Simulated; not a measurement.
{"formula": "Hf4NbPd3", "space_group": "P4/mmm", "property": "relaxed structure and formation energy", "method": {"name": "r²SCAN", "program": "dft", "known_error": "On alloys and other crystals with few anions or none in our tests, it missed measured formation enthalpies by 0.05 eV per atom and volumes by 1.5% on average. Its competing phases and elements may have used any of our builds. Put on one zero, their energies agreed within 0.13 meV per atom in nine of ten, but about one magnetic run in fifty ended in another state."}, "notes": ["A learned potential took the relaxation's first steps, and DFT finished it. No distortion of lower symmetry was looked for, except any that an order of spins or orbitals brings, so the crystal may be unstable against one.", "The values with spin–orbit coupling rest on a further run, with no atom moved. All the others leave it out.", "The hull is built from a list of measured and predicted phases of these elements, in the same method. Most of those were relaxed by a learned potential and then loosely by DFT, which in a few left the potential's cell as it was.", "In our tests the cohesive energies of 22 transition metals missed by 0.4 eV per atom on average, and a compound carries its elements' errors in proportion.", "The states at the Fermi level are averaged over about 0.1 eV.", "A label such as Hf1 counts that element's sites, in the structure's order.", "The formation energy is relative to hcp Hf, bcc Nb and fcc Pd (ferromagnetic in r²SCAN, unlike the real metal; the moments lower that metal by about 10 meV per Pd atom).", "Our list of phases has no other structure of this formula, so none was compared."], "values": {"formation_energy_eV_per_atom": -0.457, "energy_above_hull_meV_per_atom": 82, "cohesive_energy_eV_per_atom": 5.98, "band_gap_eV": 0.0, "states_at_fermi_level_per_eV_per_atom": 0.98, "unenhanced_sommerfeld_coefficient_mJ_per_K2_per_mol_of_atoms": 2.32, "density_g_per_cm3": 12.62, "volume_Å3_per_atom": 18.52, "magnetic_order": "none", "formation_energy_with_spin_orbit_eV_per_atom": -0.46, "band_gap_with_spin_orbit_eV": 0.0, "states_at_fermi_level_with_spin_orbit_per_eV_per_atom": 0.98, "dimensions_of_bonding": 3, "is_polar": false, "nearest_neighbours_Å": {"Hf–Pd": 2.87, "Hf–Nb": 2.93}, "neighbours": {"Hf1": "4 Pd at 2.89 Å, 4 Nb at 2.93 Å and 6 Hf (4 at 3.28, 1 at 3.41 and 1 at 3.57 Å)", "Hf2": "8 Pd at 2.87 Å and 6 Hf (4 at 3.28, 1 at 3.37 and 1 at 3.41 Å)", "Nb": "8 Hf at 2.93 Å and 4 Nb at 3.28 Å", "Pd1": "8 Hf at 2.87 Å and 6 Pd (4 at 3.28 and 2 at 3.38 Å)", "Pd2": "8 Hf (4 at 2.87 and 4 at 2.89 Å) and 5 Pd (4 at 3.28 and 1 at 3.38 Å)"}, "shortest_distances_of_other_pairs_Å": {"Nb–Pd": 3.51}, "lowest_mixture_of_other_formulas": [{"formula": "HfPd", "space_group": "Cmcm", "share_of_atoms": 0.5, "formation_energy_eV_per_atom": -0.684, "structure_is_from": "the Materials Project"}, {"formula": "Hf2Nb2Pd", "space_group": "I4/mmm", "share_of_atoms": 0.312, "formation_energy_eV_per_atom": -0.323, "structure_is_by_analogy": true}, {"formula": "Hf2Pd", "space_group": "I4/mmm", "share_of_atoms": 0.188, "formation_energy_eV_per_atom": -0.514, "structure_is_from": "the Materials Project"}], "energy_above_that_mixture_meV_per_atom": 82}, "structure": {"cell": {"a": 3.281, "c": 13.77}, "sites": [["Hf", "2g", 0, 0, 0.1296], ["Hf", "2g", 0, 0, 0.3775], ["Nb", "1c", 0.5, 0.5, 0], ["Pd", "1d", 0.5, 0.5, 0.5], ["Pd", "2h", 0.5, 0.5, 0.2547]], "relaxed_in": "r²SCAN", "before_relaxation": {"source": "a calculated one from the Alexandria database", "space_group": "P4/mmm", "cell": {"a": 3.332, "c": 13.513}, "sites": [["Hf", "2g", 0, 0, 0.1278], ["Hf", "2g", 0, 0, 0.3779], ["Nb", "1c", 0.5, 0.5, 0], ["Pd", "1d", 0.5, 0.5, 0.5], ["Pd", "2h", 0.5, 0.5, 0.2549]]}}, "notes_on_the_results": {"notes": ["Weak moments appear on a coarse mesh of k-points, but not on the finest."]}, "run_times": {"relaxation_and_ground_state": ["The learned potential PET-MAD, first guess at the structure, which DFT may not use (8 atoms): 12 s on 4 vCPUs (Intel Xeon).", "r²SCAN single point, 19 runs: from 9 s (8 atoms, 256 k-points, light settings) to 48 s (16 atoms, 128 k-points, spin-polarised, light settings) on 4 vCPUs (Intel Xeon), summing to 9.3 min.", "r²SCAN single point (16 atoms, 128 k-points, spin-polarised, light settings): 13 s on 16 vCPUs (AMD EPYC).", "r²SCAN relaxation, 2 runs (8 atoms): 10 s (576 k-points, 6 steps) and 52 s (256 k-points, spin-polarised, 8 steps) on 16 vCPUs.", "r²SCAN single point with band energies (8 atoms, 288 k-points, bands at 162 k-points): 36 s on 4 vCPUs (Intel Xeon).", "r²SCAN single point with density of states (8 atoms, 243 k-points, 1,944-point k-mesh for the density of states): 20 s on 4 vCPUs (Intel Xeon).", "r²SCAN+SOC single point with density of states (8 atoms, 243 k-points, 1,944-point k-mesh for the density of states): 40 s on 16 vCPUs (Intel Xeon).", "Together these used 72 vCPU-minutes."]}}